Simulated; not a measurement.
{"formula": "InP3O9", "space_group": "Cc", "property": "surface energy and band edges", "of": {"face": "(3 1 -2)", "terminations": ["InO2, with O at 0.19 Å beneath it as cut", "O, with O at 0.62 Å and O at 0.72 Å beneath it as cut"]}, "method": {"name": "r²SCAN on a slab, with HSE06 for the band edges that are marked so", "program": "dft", "known_error": "We haven't tested such a face's values against measurement."}, "notes": ["The cut parts groups that share a corner in the crystal, and leaves the bridging O on only one of them. Such a face may bond again in a way that wasn't found, and lie much lower.", "The cut breaks 5.1 In–O (2.12 to 2.14 Å) and 2.0 P–O (1.59 Å) bonds per nm², for the two new faces together.", "The slab's two sides differ, so its energy and stress are their means, and any pair of numbers is in the order of the terminations.", "The slab is bare and stoichiometric. A learned potential (PET-OMat) chose its cut and starting positions, from which r²SCAN relaxed it, with its middle held. A reconstruction may have been missed.", "The remaining notes are on the crystal's structure and ground state.", "The gap in r²SCAN is typically 20 to 30% too narrow, by our tests."], "caution": "Some of these results are doubtful; see the notes after them.", "structure": {"cell": {"a": 13.616, "b": 6.611, "c": 9.703, "beta": 127.56}, "sites": [["In", "4a", 0, 0.2352, 0], ["P", "4a", 0.1447, 0.1045, 0.8289], ["P", "4a", 0.2438, 0.4291, 0.7293], ["P", "4a", 0.355, 0.0835, 0.671], ["O", "4a", 0.0367, 0.1198, 0.831], ["O", "4a", 0.1359, 0.0478, 0.2086], ["O", "4a", 0.1605, 0.4167, 0.0973], ["O", "4a", 0.1685, 0.3211, 0.785], ["O", "4a", 0.2599, 0.2599, 0.6267], ["O", "4a", 0.27, 0.073, 0.0189], ["O", "4a", 0.3661, 0.4944, 0.8902], ["O", "4a", 0.397, 0.0142, 0.3372], ["O", "4a", 0.4523, 0.1621, 0.6598]], "relaxed_in": "r²SCAN", "starting_structure": "a calculated one from the Materials Project", "slab": {"atoms": 130, "thickness_A": 17.7, "surface_cell": {"a": 8.42, "b": 12.03, "gamma": 105.3}}}, "values": {"mean_surface_energy_J_per_m2": 1.18, "ionisation_energy_eV": null, "electron_affinity_eV": null, "mean_tensile_surface_stress_averaged_over_directions_N_per_m": 0.1, "outer_atoms_move_out_from_slab_middle_A": [{"O": 0.07, "In": -1.44}, {"O": 0.11}]}, "ground_state": {"method": "r²SCAN", "program": "dft", "energy_above_hull_meV_per_atom": 0, "magnetic_order": "none"}, "notes_on_the_results": {"notes": ["Once relaxed, the slab seems to have an electric field inside, which tilts its levels from one face to the other. So its levels are unreliable, and aren't given as values.", "Relaxing forms new P–O bonds of 1.64 Å in place of severed ones.", "It moves O atoms by up to 1.9 Å, so the values are of a face that has rearranged, and may no longer end as it was cut.", "The slab has a gap of at most 0.2 eV, because its faces have states of their own or charge passes between them. Moments or a larger reconstruction could widen the gap and lower the energy."]}, "run_times": {"this_property": ["The learned potential PET-OMat, first guess at the structure, which DFT may not use (26 atoms): 17 s on 4 vCPUs (AMD EPYC).", "The learned potential PET-OMat, screening and relaxations of candidate slabs, 7 runs: from 2.4 min (at most 128 atoms, 1 face) to 16 min (at most 128 atoms, 12 faces) on 16 vCPUs, summing to 44 min.", "r²SCAN single point, 25 runs: from 24 s (26 atoms, 120 k-points) to 8.1 min (130 atoms, 35 k-points, cell with vacuum) on 16 vCPUs, summing to 66 min.", "r²SCAN single point, 6 runs (26 atoms): from 40 s (45 k-points) to 53 s (48 k-points) on 4 vCPUs (AMD EPYC), summing to 4.6 min.", "r²SCAN single point (156 atoms, 40 k-points, cell with vacuum): 9.3 min on 32 vCPUs (AMD EPYC).", "r²SCAN relaxation in a fixed cell, 3 runs (cell with vacuum): from 82 s (78 atoms, 4 k-points, 13 steps) to 6.6 min (130 atoms, 15 k-points, 5 steps) on 16 vCPUs (AMD EPYC), summing to 11 min.", "r²SCAN single point with band energies (130 atoms, 35 k-points, bands at 17 k-points, cell with vacuum): 9.8 min on 16 vCPUs (AMD EPYC).", "r²SCAN single point with band energies, 2 runs (26 atoms, bands at 1 k-point): 19 s (30 k-points) and 21 s (18 k-points) on 4 vCPUs (AMD EPYC).", "HSE06 single point with band energies (26 atoms, 18 k-points, bands at 2 k-points): 32 s on 16 vCPUs (AMD EPYC).", "HSE06 single point (78 atoms, 6 k-points, cell with vacuum): 1.8 h on 16 vCPUs (Intel Xeon).", "Together these used 69 vCPU-hours.", "These runs were for 7 cuts of its faces together."]}}